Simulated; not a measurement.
{"formula": "YMoB4", "space_group": "Pbam", "property": "point defect", "of": {"defect": "Al on B's site", "site": ["B", "4h", 0.2141, 0.8142, 0.5]}, "method": {"name": "r²SCAN supercell at one k-point, searched from several starting structures in PBEsol, corrected for its size, and set against HSE06's band edges", "program": "VASP 6.6.1, with our DFT code for the band edges and the permittivity, and pydefect 0.10.1 for the correction"}, "notes": ["Aligned by the mean electrostatic potential, HSE06's valence-band top lies 0.25 eV below r²SCAN's, and its conduction-band bottom 0.04 eV below r²SCAN's, whose gap is 0.32 eV with the supercell's settings. Unless it is said below, a deep level stays put while those edges move, so its depth changes by that edge's shift.", "The remaining notes are on the crystal's structure and ground state.", "In an intermetallic compound, boride, carbide or silicide of a transition metal, the gap in r²SCAN can be too wide as well as too narrow."], "caution": "Some of these results are doubtful; see the notes after them.", "structure": {"cell": {"a": 6.024, "b": 11.638, "c": 3.623}, "sites": [["Y", "4g", 0.1272, 0.1496, 0], ["Mo", "4g", 0.1285, 0.417, 0], ["B", "4h", 0.0241, 0.6933, 0.5], ["B", "4h", 0.1138, 0.5473, 0.5], ["B", "4h", 0.1339, 0.9682, 0.5], ["B", "4h", 0.2141, 0.8142, 0.5]], "relaxed_in": "r²SCAN", "starting_structure": "a measured one from the Crystallography Open Database"}, "values": {"host_band_gap_eV": 0.53, "stable_charges": [0], "transition_levels": [], "formation_energy_with_fermi_level_at_valence_band_top_eV": {"+2": 3.19, "+1": 2.61, "0": 2.28}, "formation_energy_with_fermi_level_in_mid_gap_eV": 2.28, "growth_for_these_energies": {"favours_the_defect": "most", "chemical_potentials_from_elements_at_0_K_eV": {"Al": -0.24, "B": -0.52}, "in_equilibrium_with": ["solid Mo₃Al₈ from the Materials Project", "solid YAl₂ from the Materials Project", "solid Y₂Mo₄Al₃B₆ from our own calculations"]}}, "ground_state": {"method": "r²SCAN", "program": "our DFT code", "energy_above_hull_meV_per_atom": 0, "magnetic_order": "none"}, "notes_on_the_results": {"notes": ["Charges from +2 to −2 were calculated, in a supercell of 96 atoms whose images lie 9.4 Å apart. There, at one mean-value k-point, away from Γ, VASP relaxed 17 defect structures with PBEsol, and then, with r²SCAN, the best at each charge that the defect held. A relaxation stops, often at its first step in the second functional, once it is predicted to gain under 4 meV more in the first or 8 meV in the second, and that gain is counted. One that runs out of steps may have up to 50 meV left. The size correction (after Kumagai and Oba) uses a static permittivity of 29 to 34 by axis, from our DFT code's perturbation theory with r²SCAN. That functional gives this crystal a direct gap of only 0.46 eV, so the permittivity is a rough one, from a coarse k-mesh that avoids the points of high symmetry. Of three sites it is on the one that is lowest at a charge of 0, by 0.37 and 1.43 eV in PBEsol. Its other charges were started only there, and on another site its levels may differ. Of the four sites that B has, only three were calculated.", "The defect is neutral at every Fermi level, with no level in the gap. No positive state was found to be stable in the gap (though the crossing (+1/0) lies only 0.33 eV inside the valence band).", "At a charge of 0, it has 3 B at 1.99 to 2.08 Å, where B had 3 B at 1.81 to 1.87 Å.", "At a charge of +2 and +1, where it isn't stable, the last carriers may be the band's own, which only so small a cell holds near the defect. An electron that might trap itself beside it wasn't sought. Only the nearest neighbours are listed, so longer bonds may be left out."], "on_the_method": {"known_error": "This sort of defect wasn't checked systematically, but donors' levels deeper than 0.1 eV were 0.4 eV from measured ones on average, and anion vacancies' 0.6 eV; formation energies were 0.5 eV off for Schottky and Frenkel pairs, nearly all in halides, and a like calculation of neutral oxygen vacancies was 0.8 eV off."}}, "run_times": {"this_property": ["Our DFT code, r²SCAN single point (24 atoms, 32 k-points): 6 s on 4 vCPUs (AMD EPYC 9R45).", "Our DFT code, HSE06 single point with band energies (24 atoms, 64 k-points, bands at 6 k-points): 3.3 min on 16 vCPUs (Intel Xeon).", "Our DFT code, r²SCAN single point with band energies (24 atoms, 72 k-points, bands at 4 k-points): 10 s on 4 vCPUs (AMD EPYC).", "Our DFT code, r²SCAN DFPT permittivity and Born charges with their ground state (24 atoms, 30 k-points): 3.0 min on 16 vCPUs (Intel Xeon).", "Our DFT code, r²SCAN DFPT Γ-point phonons with their ground state (24 atoms, 30 k-points): 32 min on 16 vCPUs (Intel Xeon).", "pydefect, finite-size charge corrections, 14 runs: 2 to 3 s each on 4 vCPUs, summing to 35 s.", "Its runs, timed or not, include those on the perfect crystal, and any on an element, but not those behind its hull of competing phases."]}}